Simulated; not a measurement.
{"series": "Ions by the loss of CO from M(CO)6, in the gas", "what_changes": "the central atom, M", "about": "These values are gathered from the members' own records, and the series may have further members that aren't given here. A pair of members is compared in the methods that have both. The methods disagree on it if two put it in opposite orders, each by more than any stated margin, and it's otherwise too close to tell if one is within that margin. Signs are counted likewise. A percentage is null where the mean size is within the margin. Agreement between methods doesn't show that they're right.", "quantities": [{"quantity": "the threshold at 0 K of dissociative ionisation, in eV", "methods_and_checks": ["A threshold is the least energy that an electron has to bring for the parts at rest, with no barrier or resonance calculated, and a negative one means that the step gives out energy. Single points in PySCF, in a triple-zeta basis with diffuse functions (quadruple zeta for CCSD(T)), on ωB97X-D3(BJ) structures, with a shared spin–orbit shift and, unless the value is vertical, zero-point energy. A member may never have been made. Each ion has the lowest form that any start reached. Other isomers weren't searched for, and may lie lower. The check that follows covers only the members that are marked as within it. On 16 measured thresholds of dissociative ionisation (of halomethanes, three hydrides and three carbonyls), ωB97M-V is off by a mean of 0.25 eV (2.1%), which passes the limit of 3% that was set beforehand, as do its trends."], "members": [{"member": "e⁻ + Cr(CO)6 → Cr(CO)5⁺ + CO + 2 e⁻", "note": "It's within the check. ωB97M-V's threshold for Cr(CO)5⁺ + CO is 0.61 eV (6%) below the measured value that our check had for this molecule. Either may be at fault. The methods disagree on the spin of Cr(CO)5⁺: the quartet is lower in ωB97M-V, by up to 0.03 eV. The relaxed Cr(CO)5⁺ is taken as the doublet in every method. Its own record has more doubts.", "ωB97M-V": 9.09, "PBE0-D3(BJ)": 9.85, "r²SCAN-D4": 10.3, "B2GP-PLYP-D3(BJ)": 10.92}, {"member": "e⁻ + Mo(CO)6 → Mo(CO)5⁺ + CO + 2 e⁻", "note": "ωB97M-V lies 0.61 eV outside the other functionals' range for this value, so the main value is unsure. In smaller compounds of transition metals where it did so, CCSD(T) usually lay towards the others.", "ωB97M-V": 9.43, "PBE0-D3(BJ)": 10.04, "r²SCAN-D4": 10.24, "B2GP-PLYP-D3(BJ)": 10.17}], "agreement": {"margin": 0.05, "all methods": {"on_each_member's_sign": {"agree": 2, "disagree": 0}, "on_each_pair's_order": {"agree": 0, "disagree": 1}}, "PBE0-D3(BJ) against ωB97M-V": {"on_each_member's_sign": {"agree": 2, "disagree": 0}, "on_each_pair's_order": {"agree": 1, "disagree": 0}, "mean_difference": 0.685, "mean_absolute_difference_as_percent_of_the_mean_size": 7.4, "mean_absolute_difference_in_changes_between_members_as_percent_of_their_mean_size": 44.1}, "r²SCAN-D4 against ωB97M-V": {"on_each_member's_sign": {"agree": 2, "disagree": 0}, "on_each_pair's_order": {"agree": 0, "disagree": 1}, "mean_difference": 1.01, "mean_absolute_difference_as_percent_of_the_mean_size": 10.9, "mean_absolute_difference_in_changes_between_members_as_percent_of_their_mean_size": 117.6}, "B2GP-PLYP-D3(BJ) against ωB97M-V": {"on_each_member's_sign": {"agree": 2, "disagree": 0}, "on_each_pair's_order": {"agree": 0, "disagree": 1}, "mean_difference": 1.29, "mean_absolute_difference_as_percent_of_the_mean_size": 13.9, "mean_absolute_difference_in_changes_between_members_as_percent_of_their_mean_size": 320.6}}}, {"quantity": "the threshold at 0 K of dissociative attachment, with the electron on what remains, in eV", "methods_and_checks": ["A threshold is the least energy that an electron has to bring for the parts at rest, with no barrier or resonance calculated, and a negative one means that the step gives out energy. Single points in PySCF, in a triple-zeta basis with diffuse functions (quadruple zeta for CCSD(T)), on ωB97X-D3(BJ) structures, with a shared spin–orbit shift and, unless the value is vertical, zero-point energy. A member may never have been made. Each ion has the lowest form that any start reached. Other isomers weren't searched for, and may lie lower. Thresholds of attachment aren't checked against measurements."], "members": [{"member": "e⁻ + Cr(CO)6 → Cr(CO)5⁻ + CO", "note": "In the reference determinant of B2GP-PLYP-D3(BJ), Cr(CO)5⁻ is a mixture of spins (⟨S²⟩ is 1.06, against 0.75 for a pure doublet), which makes B2GP-PLYP-D3(BJ) less sure.", "ωB97M-V": -0.25, "PBE0-D3(BJ)": -0.34, "r²SCAN-D4": -0.49, "B2GP-PLYP-D3(BJ)": 0.26}, {"member": "e⁻ + Mo(CO)6 → Mo(CO)5⁻ + CO", "ωB97M-V": -0.2, "PBE0-D3(BJ)": -0.27, "r²SCAN-D4": -0.39, "B2GP-PLYP-D3(BJ)": -0.19}], "agreement": {"margin": 0.05, "all methods": {"on_each_member's_sign": {"agree": 1, "disagree": 1}, "on_each_pair's_order": {"agree": 0, "disagree": 1}}, "PBE0-D3(BJ) against ωB97M-V": {"on_each_member's_sign": {"agree": 2, "disagree": 0}, "on_each_pair's_order": {"agree": 0, "disagree": 0, "too_close_to_tell": 1}, "mean_difference": -0.08, "mean_absolute_difference_as_percent_of_the_mean_size": 35.6, "mean_absolute_difference_in_changes_between_members_as_percent_of_their_mean_size": null}, "r²SCAN-D4 against ωB97M-V": {"on_each_member's_sign": {"agree": 2, "disagree": 0}, "on_each_pair's_order": {"agree": 0, "disagree": 0, "too_close_to_tell": 1}, "mean_difference": -0.215, "mean_absolute_difference_as_percent_of_the_mean_size": 95.6, "mean_absolute_difference_in_changes_between_members_as_percent_of_their_mean_size": null}, "B2GP-PLYP-D3(BJ) against ωB97M-V": {"on_each_member's_sign": {"agree": 1, "disagree": 1}, "on_each_pair's_order": {"agree": 0, "disagree": 0, "too_close_to_tell": 1}, "mean_difference": 0.26, "mean_absolute_difference_as_percent_of_the_mean_size": 115.6, "mean_absolute_difference_in_changes_between_members_as_percent_of_their_mean_size": null}}}]}